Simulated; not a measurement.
{"formula": "Ba3Ca4Au4", "space_group": "Immm", "property": "Bader charges", "method": {"name": "r²SCAN, with Bader's analysis of the density", "program": "our DFT code", "known_error": "In our tests on over 100 crystals, our DFT code's and VASP's mean charges of an element differed by 0.01 e in the median, and by about 0.3 e at most, in perchlorates, where our DFT code's match a calculation with all the electrons."}, "notes": ["Sites are numbered by element in the order of the structure's list, and are given only where an element's atoms differ by 0.05 e or more.", "A Bader charge is not an oxidation state: in a salt it's usually smaller, and in an alloy it also counts how the atoms share the space.", "Our own script averages the atoms' charges, and gives any maximum of the density on a bond between two like atoms of a non-metal or metalloid to those atoms.", "Electrons between the atoms, as in an electride, count as an atom's unless the density has a maximum there.", "The values leave out spin–orbit coupling."], "structure": {"cell": {"a": 4.374, "b": 9.466, "c": 17.6}, "sites": [["Ba", "2a", 0, 0, 0], ["Ba", "4j", 0.5, 0, 0.3965], ["Ca", "8l", 0, 0.3121, 0.3255], ["Au", "4h", 0, 0.2211, 0.5], ["Au", "4i", 0, 0, 0.2443]], "relaxed_in": "r²SCAN", "starting_structure": "a calculated one from the Alexandria database"}, "values": {"mean_charges_e": {"Ba": 1.12, "Ca": 1.22, "Au": -2.06}, "charges_of_unlike_sites_e": {"Au1": -1.66, "Au2": -2.46}, "mean_basin_volumes_Å3": {"Ba": 31.3, "Ca": 18.6, "Au": 49.0}}, "ground_state": {"method": "r²SCAN", "program": "our DFT code", "energy_above_hull_meV_per_atom": 38, "magnetic_order": "none"}, "run_times": {"this_property": ["Our DFT code, r²SCAN single point with Bader charges (11 atoms, 288 k-points): 15 s on 16 vCPUs (AMD EPYC)."]}}